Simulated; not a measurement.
{"formula": "FeGe", "space_group": "C2/m", "property": "phonon spectrum", "method": {"name": "harmonic phonons by finite displacements in r²SCAN", "program": "The DFT code for the forces and phonopy 4.13 for the interpolation, with our own scripts for the force constants and sums", "known_error": "In our tests on crystals that r²SCAN makes magnetic metals, the highest optical frequency at Γ, without any longitudinal shift, was typically 4% from the measured one and at worst 19% (12 crystals), but it gave a stable ferromagnet (hcp Co) a large imaginary mode in two programs."}, "notes": ["The force constants are from frozen waves at 6 distinct wavevectors, on a superlattice that is at least 8 Å across.", "The electrons are smeared by 0.15 eV, which weakens any anomaly that comes from the Fermi surface.", "On a superlattice under 10 Å across the displacements may be off by 5% or more, since it has few of the long waves on which they rest.", "The sums over the modes are given whether or not the crystal survives to each temperature, and leave out anharmonicity, thermal expansion, the electrons' part and the spins' part.", "The k-points can move a metal's low modes far: in our tests a denser mesh raised one by half in one metal, and made a large imaginary one real in another.", "An instability that the Fermi surface causes between the calculated wavevectors could be missed, as could a weak one to a uniform strain.", "The Debye temperature is that of a Debye spectrum with the same mean frequency, and can lie far from the usual one, which rests on the sound waves.", "The dispersion's lines are in the reciprocal axes of the conventional cell, and run from Γ up to the wave that doubles the primitive cell. A point with * is interpolated, which is least sure for the lowest branches, and can make a real mode imaginary. On a superlattice under 10 Å across, a low mode with * can be off by half or more, as one was in our test of HfVGe.", "Wavevectors q are in the reciprocal axes of the conventional cell.", "The remaining notes are on the crystal's structure and ground state.", "A real form can lie above another if it is made at high pressure or temperature. DFT can also misrank two forms, as r²SCAN puts rutile above anatase, and hcp Co above bcc.", "r²SCAN puts the magnetic metals Cr, Fe and Co too low in energy beside many of their compounds, so one that has been made can seem unstable, most of all where that element is among its competing phases.", "r²SCAN can give a metal moments that are too large, or that the real one lacks, and can choose the wrong order."], "caution": "The crystal's structure or ground state is in some doubt; see the notes after the results.", "values": {"has_imaginary_modes": false, "highest_frequency_cm-1": 306, "optical_frequencies_at_gamma_cm-1": [76, 84, 130, 135, 140, 143, 153, 156, 170, 173, 191, 194, 215, 217, 224, 246, 250, 282, 289, 301, 301], "frequencies_at_zone_boundary_cm-1": {"q = (1, 0, 0)": [58, 61, 81, 89, 97, 112, 126, 126, 136, 153, 159, 161, 172, 176, 201, 211, 224, 231, 233, 251, 275, 293, 300, 302], "q = (0, 0, 1/2)": [63, 77, 84, 91, 126, 133, 139, 146, 150, 159, 164, 168, 181, 185, 191, 205, 215, 225, 236, 243, 267, 274, 278, 284], "q = (1, 0, 1/2)": [65, 92, 94, 106, 121, 123, 136, 146, 151, 154, 167, 174, 185, 193, 197, 211, 217, 227, 233, 243, 265, 272, 276, 287], "q = (1/2, 1/2, 0)": [80, 91, 93, 112, 115, 122, 124, 127, 140, 144, 151, 169, 184, 190, 214, 217, 228, 238, 248, 276, 278, 281, 289, 306], "q = (1/2, 1/2, 1/2)": [85, 93, 107, 116, 116, 127, 138, 150, 153, 157, 177, 178, 190, 191, 197, 205, 229, 235, 256, 260, 269, 270, 273, 280]}, "dispersion_cm-1": {"(ζ, 0, 0)": {"ζ = 0": [0, 0, 0, 76, 84, 130, 135, 140, 143, 153, 156, 170, 173, 191, 194, 215, 217, 224, 246, 250, 282, 289, 301, 301], "ζ = 1/4*": [21, 21, 35, 75, 84, 129, 131, 139, 142, 153, 156, 170, 174, 191, 197, 210, 217, 227, 244, 250, 281, 290, 301, 301], "ζ = 1/2*": [40, 40, 69, 73, 86, 120, 127, 137, 139, 155, 158, 167, 174, 186, 203, 204, 217, 231, 241, 251, 278, 292, 300, 301], "ζ = 3/4*": [54, 55, 75, 88, 98, 107, 126, 130, 138, 155, 159, 163, 174, 177, 201, 210, 220, 233, 235, 251, 276, 293, 300, 302], "ζ = 1": [58, 61, 81, 89, 97, 112, 126, 126, 136, 153, 159, 161, 172, 176, 201, 211, 224, 231, 233, 251, 275, 293, 300, 302]}, "(0, ζ, 0)": {"ζ = 0": [0, 0, 0, 76, 84, 130, 135, 140, 143, 153, 156, 170, 173, 191, 194, 215, 217, 224, 246, 250, 282, 289, 301, 301], "ζ = 1/4*": [56, 59, 86, 88, 106, 122, 130, 132, 139, 152, 161, 167, 179, 184, 194, 212, 224, 236, 252, 269, 281, 284, 292, 303], "ζ = 1/2*": [73, 96, 103, 112, 112, 119, 122, 129, 140, 143, 149, 171, 184, 190, 213, 217, 229, 238, 248, 276, 277, 282, 289, 306], "ζ = 3/4*": [62, 83, 91, 102, 105, 118, 124, 133, 143, 149, 160, 169, 175, 181, 194, 206, 229, 230, 251, 272, 276, 286, 292, 301], "ζ = 1": [58, 61, 81, 89, 97, 112, 126, 126, 136, 153, 159, 161, 172, 176, 201, 211, 224, 231, 233, 251, 275, 293, 300, 302]}, "(0, 0, ζ)": {"ζ = 0": [0, 0, 0, 76, 84, 130, 135, 140, 143, 153, 156, 170, 173, 191, 194, 215, 217, 224, 246, 250, 282, 289, 301, 301], "ζ = 1/8*": [23, 26, 51, 75, 89, 128, 134, 140, 144, 153, 158, 170, 176, 188, 189, 211, 217, 230, 249, 250, 278, 284, 299, 300], "ζ = 1/4*": [44, 50, 74, 86, 111, 127, 133, 139, 147, 157, 162, 170, 174, 179, 188, 209, 216, 235, 246, 259, 266, 272, 293, 295], "ζ = 3/8*": [59, 71, 75, 95, 123, 135, 135, 145, 155, 156, 163, 167, 167, 179, 193, 212, 216, 226, 244, 250, 265, 268, 284, 289], "ζ = 1/2": [63, 77, 84, 91, 126, 133, 139, 146, 150, 159, 164, 168, 181, 185, 191, 205, 215, 225, 236, 243, 267, 274, 278, 284]}}, "density_of_states": {"bin_width_cm-1": 20, "percent_of_modes": [0, 0, 1, 4, 7, 9, 10, 11, 9, 9, 6, 9, 5, 10, 7, 1]}, "mean_frequency_cm-1": 181, "mean_frequency_by_element_cm-1": {"Fe": 204, "Ge": 159}, "debye_temperature_of_the_mean_frequency_K": 348, "widest_gap_cm-1": 0, "zero_point_energy_meV_per_atom": 33.7, "vibrational_free_energy_meV_per_atom": {"50 K": 33, "100 K": 30, "200 K": 14, "298 K": -14, "600 K": -141, "1000 K": -368}, "vibrational_entropy_J_per_K_mol_atoms": {"50 K": 2.4, "100 K": 9.4, "200 K": 22.2, "298 K": 31.2, "600 K": 48.0, "1000 K": 60.6}, "isochoric_heat_capacity_J_per_K_mol_atoms": {"50 K": 5.8, "100 K": 14.7, "200 K": 21.4, "298 K": 23.2, "600 K": 24.5, "1000 K": 24.8}, "isochoric_specific_heat_at_298_K_J_per_g_K": 0.362, "mean_on_site_force_constant_N_per_m": {"Fe": 150, "Ge": 126}, "rms_displacement_along_one_axis_at_298_K_Å": {"Fe": 0.075, "Ge": 0.084}, "rms_displacement_along_one_axis_at_0_K_Å": {"Fe": 0.042, "Ge": 0.042}, "rms_displacement_by_axis_at_298_K_Å": {"Fe": {"a": 0.079, "b": 0.075, "c": 0.07}, "Ge": {"a": 0.083, "b": 0.086, "c": 0.081}}}, "measured": ["Measured on FeGe (cubic B20, P213): Debye temperature 390 K (single crystal, calorimetric, low-temperature specific heat).", "Measured on FeGe (cubic B20, P213): heat capacity 51.7 J/(mol K) (single crystal, 298 K, heat-pulse calorimetry).", "Measured on FeGe (cubic B20, P213): highest zone-centre phonon 290 cm⁻¹ (single crystal, far-infrared reflectivity).", "Measured on FeGe (cubic B20, P213): standard entropy 65.7 J/(mol K) (single crystal, 298 K, integration of measured specific heat)."], "structure": {"cell": {"a": 11.754, "b": 4.028, "c": 4.947, "beta": 104.42}, "sites": [["Fe", "2a", 0, 0, 0], ["Fe", "2c", 0, 0, 0.5], ["Fe", "4i", 0.2031, 0, 0.3712], ["Ge", "4i", 0.1898, 0, 0.8573], ["Ge", "4i", 0.4339, 0, 0.7076]], "relaxed_in": "r²SCAN", "starting_structure": "a calculated one from the Materials Project"}, "ground_state": {"method": "r²SCAN", "program": "dft", "energy_above_hull_meV_per_atom": 79, "magnetic_order": "ferromagnetic"}, "notes_on_the_results": {"notes": ["The zone's boundary is listed only where a wave doubles the cell. The softest mode there has 98% of its kinetic energy on Ge, and moves the atoms mostly along b. Ge moves furthest.", "The spectrum has no gap wider than 6 cm⁻¹.", "The forces are those of its calculated ferromagnetic order at 0 K.", "The remaining notes are on the crystal's structure and ground state.", "Another structure of this formula, one from the Materials Project in space group P6/mmm, lies 20 meV per atom below the crystal."]}, "run_times": {"this_property": ["r²SCAN single point, 75 runs (spin-polarised): from 29 s (8 atoms, 800 k-points) to 3.4 min (16 atoms, 400 k-points) on 16 vCPUs (AMD EPYC), summing to 2.2 h.", "phonopy, phonon spectrum and thermal properties from given force constants (8 atoms): 2 s on 4 vCPUs (AMD EPYC).", "phonopy, phonon density of states from given force constants (8 atoms): 2 s on 4 vCPUs (AMD EPYC).", "phonopy, phonon dispersion from given force constants (8 atoms): 2 s on 4 vCPUs (AMD EPYC).", "Together these used 36 vCPU-hours."]}}